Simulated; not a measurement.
{"fragment": "O3", "formula": "O3", "covered_by": "dmbd*, 2 in the cell, or 1.2 a nm²", "abbreviations": {"dmbd": "2,3-dimethylbutadiene, C6H10"}, "face": "Ru(10-15)", "about": "Part of a network of reactions for the thermal atomic layer deposition of Ru on itself. The slab was cut from the crystal at rev-vdW-DF2's lattice (a = 2.711, c = 4.276 Å), and is 7.2 Å thick, with its lowest 50% of atoms held. It has narrow (0001) terraces, between steps of both close-packed sorts. In rev-vdW-DF2's tests of this slab with Cl, CO and an adatom, a finer k-mesh than the energies' moved an energy of adsorption by up to 0.01 eV (0.6%), a wider cell (where the site was the same) by 0.01 eV (0.6%), and more held layers by 0.13 eV (7.0%), where the percentages are of those energies' mean size.", "method": "Plane-wave PAW DFT in our DFT code. rev-vdW-DF2 made the structures and vibrations, from starts that learned potentials proposed, and r²SCAN+rVV10, optB88-vdW and RPBE are single points on those structures. optB88-vdW is close kin to rev-vdW-DF2, so their agreement shows little. RPBE has no dispersion, so it binds large fragments too weakly, to the slab and to each other. A star marks what is adsorbed. Energies are electronic, with no zero-point energy unless they say so. PET-MAD ran with D3 dispersion. The slab is Ru100, with its lowest 50 atoms held, in a cell of 1.69 nm² by 25 Å, with a dipole correction. Its k-mesh is 2×2 shifted for structures and 2×2 shifted for energies, which are extrapolated from a Gaussian smearing of 0.2 eV. Each energy had a search for lower electronic states. rev-vdW-DF2's also tested for a magnet, and the other methods have spin only where it found one. In a bond or a structure the slab's atoms are marked (s) and the layer's (l), and z is from the slab's highest atom under the layer alone. Atoms count as bonded within 1.22 times the sum of their covalent radii plus 0.1 Å, and hollows of different stacking aren't told apart. Wavenumbers are with the slab held still, so by the reduced mass the stretch of a bond to one of its atoms is too low, by up to about half where that atom is much the lighter. The layer is held still too, so the stretch of a heavy atom's bond to one of its light atoms can be several times too low. The layer's copies are spectators, and whatever the equation names is added to them. Every structure has that same count, which stay whole on the slab but are arranged anew, and its energy is taken against the layer alone, as its own search arranged it, which needn't be the lowest way. What is added can squeeze the spectators into the rest of a small cell, which can cost more than on a wide face at this coverage. Only a metal atom that is added, bare or in a complex, may bond to spectators, and not if one of its ligands is their like. Any other bond to one counts as another species, and so as another step. Whether such a layer would form, or last at a process's temperature, isn't tested here.", "the_layer_alone_in_rev-vdW-DF2": {"copies_by_their_bonds": {"C to 1 Ru (×3); C to 2 Ru": 1, "C to 1 Ru (×2); C to 2 Ru (×2)": 1}}, "known_errors": ["Against 9 binding energies of H, O and small molecules on Ru, Rh and Ir, derived from measurements, the mean absolute error was 0.33 eV (29% of the mean size) in rev-vdW-DF2, 0.49 (43%) in r²SCAN+rVV10, 0.33 (29%) in optB88-vdW and 0.29 (25%) in RPBE. In rev-vdW-DF2, all of them were too strong. RPBE's error is mostly that of NH₃ and two alkanes, which it binds too weakly or not at all. In rev-vdW-DF2, 7 differences between them of over 0.2 eV (0.61 on average) were 25% off, and 100% had the right sign. So rev-vdW-DF2 missed our pass mark (0.2 eV and 25%, with differences under 50% off and 85% right in sign). Trends between faces are barely tested. No measured case had a halogen, a precursor or a large ligand, or was on Mo or a compound.", "That check is of clean faces. Among spectators only two values were checked, water's binding among O on Ru and CO's barrier to burning among O on Rh (with 0.44 of a layer, against the measured 0.5), and the mean absolute error was 0.18 eV (20% of the mean size) in rev-vdW-DF2, 0.33 (37%) in r²SCAN+rVV10, 0.18 (21%) in optB88-vdW and 0.27 (30%) in RPBE. These are too few for a pass.", "A lower arrangement may exist. A fragment that is no step's reactant has seldom had such a start.", "Of 161 random states and tops on covered faces, a search twice as long from another seed found one lower by over 0.1 eV for 29 (18%), by 1.12 eV at most, and only a higher one for 25. It found one for 1 of the 2 that had none.", "In 14 random cases with no spin in the narrower cells, VASP's r²SCAN+rVV10 gave the saddles' heights over their two ends within 0.008 eV of this program's on average (1.0% of their mean size), and 0.04 eV at worst."], "search": "The learned potential PET-MAD relaxed 56 starts, and then 32 changes to the lowest. The starts brought the free molecule down onto the layer or into a hole in it, or took its poses from the clean face, so a lower form may lie behind a barrier. Some were set aside, as it broke up (25 starts). Another learned potential relaxed the lowest again. DFT relaxed 5 of the proposed structures.", "reaction": "O3(g) → O3*", "its_energy_eV": {"covered": {"rev-vdW-DF2": -0.7, "r²SCAN+rVV10": -0.83, "optB88-vdW": -0.8, "RPBE": -0.43, "range": "0.40 eV, 58% of their mean size (0.13 eV without RPBE)", "signs": "agree"}, "clean": {"rev-vdW-DF2": -4.0, "r²SCAN+rVV10": -4.37, "optB88-vdW": -4.08, "RPBE": -3.33}}, "in_rev-vdW-DF2": {"bonded": "it lies clear of the slab", "bonded_on_the_clean_face": "O to 1 Ru (×2)", "bonds_to_the_slab_Å": "none, and the nearest contact is 4.85 Å", "own_bonds_Å": {"O1–O2": 1.32, "O2–O3": 1.31}, "bader_charge_e": -0.43, "bader_charges_e": {"O1": -0.3, "O2": 0.13, "O3": -0.27}, "work_function_eV": {"the_layer_alone": 4.11, "with_it": 5.01}, "moment_of_the_cell_μB": 0.45, "wavenumbers_cm-1": "26 36 47 64 85 115 651 935 1052", "to_the_nearest_spectators_Å": ["O1–H(l) 2.33", "O1–C(l) 3.26"], "structure_Å": "O1 0.00 0.00 4.13; O2 0.83 0.52 5.01; O3 1.06 1.80 4.90; H(l) 0.82 0.95 2.16; C(l) -0.61 -2.72 2.44"}, "notes": ["Some of the clean face's values are from a cell of another width.", "O3* is bound differently on the clean face (O to 1 Ru (×2)), so the two faces' values are of unlike states."], "doubts": ["Some of these results are doubtful; see the notes after them."], "notes_on_the_results": {"doubts": ["O3* has no bond to the surface, but a Bader charge of -0.43 e in rev-vdW-DF2. The energy of such a transfer of charge depends on the cell's area, and these functionals tend to overstate it.", "In rev-vdW-DF2 4 of 5 starts of O3* didn't stay as they were. The lowest of those became O2* + O*, 6.13 eV below the given state, which may be short-lived.", "On PET-MAD 25 of 56 starts of O3* broke up, so it may split where it reaches the slab, as most of those starts put it in a ready hole in the layer. Its state is only the lowest that stayed whole.", "In rev-vdW-DF2 1 of 2 starts of O3* on the clean face didn't stay as they were. The lowest of those became O2* + O*, 2.28 eV below the given state, which may be short-lived.", "On PET-MAD 47 of 48 starts of O3* on the clean face broke up, so it may split as it lands. Its state is only the lowest that stayed whole."]}, "run_times": ["a search for a fragment's layers with the learned potential PET-MAD (180 atoms): 2,942 s on 16 vCPUs (AMD EPYC).", "anneals by molecular dynamics, and relaxations with a learned potential, and not DFT (132 atoms): 115 s on one shared H100.", "relaxations with a learned potential, and not DFT, 2 runs (132 to 135 atoms): 1 to 2 s each on one shared H100.", "rev-vdW-DF2 relaxation of a slab in our DFT code, 9 runs (132 to 135 atoms): 190 to 1,997 s each on 16 vCPUs (AMD EPYC, Intel Xeon).", "rev-vdW-DF2 single point on a slab in our DFT code, with a search for lower electronic states, 6 runs (132 to 135 atoms): 56 to 2,503 s each on 16 vCPUs (AMD EPYC, Intel Xeon).", "a search for a fragment's poses with the learned potential PET-MAD (103 atoms): 1,063 s on 16 vCPUs (AMD EPYC).", "a search for a fragment's poses among spectators with the learned potential PET-MAD (135 atoms): 1,052 s on 16 vCPUs (Intel Xeon).", "r²SCAN+rVV10 single point on a slab in our DFT code, with a search for lower electronic states, 4 runs (132 to 135 atoms): 345 to 6,680 s each on 16 vCPUs (AMD EPYC, Intel Xeon).", "optB88-vdW single point on a slab in our DFT code, with a search for lower electronic states, 4 runs (132 to 135 atoms): 97 to 789 s each on 16 vCPUs (AMD EPYC, Intel Xeon).", "RPBE single point on a slab in our DFT code, with a search for lower electronic states, 4 runs (132 to 135 atoms): 42 to 479 s each on 16 vCPUs (AMD EPYC).", "rev-vdW-DF2 relaxation with a molecule's height held in our DFT code, with the learned potential PET-MAD choosing the steps, 2 runs (135 atoms): 1,164 to 1,755 s each on 16 vCPUs (Intel Xeon).", "rev-vdW-DF2 force constants of an adsorbate by finite differences in our DFT code (135 atoms): 660 s on 16 vCPUs (AMD EPYC)."]}